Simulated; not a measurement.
{"formula": "C14H8F16I2N2", "space_group": "P-1", "property": "band gap", "method": {"name": "HSE06, without phonons or spin–orbit coupling, but for the values that name the coupling", "program": "dft", "known_error": "In our tests on crystals of molecules or rare-gas atoms, HSE06's gap was 2 to 4.6 eV narrower than our G₀W₀'s and 3.8 narrower than one measured band gap, though 0.3 above one edge of absorption."}, "notes": ["The change that spin–orbit coupling makes to the gap is from HSE06 made self-consistent with it.", "Coordinates of k are in the reciprocal axes of the conventional cell."], "values": {"band_gap_eV": 5.48, "gap_type": "indirect, but nearly direct", "valence_top_at": "Γ", "conduction_bottom_at": "zone-boundary point k = (−0.5, 0.5, 0.5)", "least_direct_gap_eV": 5.5, "least_direct_gap_at": "zone-boundary point k = (−0.5, 0.5, 0.5)", "band_gap_with_spin_orbit_eV": 5.21, "gap_type_with_spin_orbit": "indirect", "least_direct_gap_with_spin_orbit_eV": 5.28}, "structure": {"cell": {"a": 5.214, "b": 7.39, "c": 14.3, "alpha": 93.05, "beta": 96.12, "gamma": 111.04}, "sites": [["C", "2i", 0.0209, 0.4332, 0.4598], ["C", "2i", 0.0586, 0.2407, 0.0748], ["C", "2i", 0.0866, 0.9364, 0.9982], ["C", "2i", 0.1055, 0.6396, 0.9149], ["C", "2i", 0.2028, 0.8916, 0.6498], ["C", "2i", 0.2546, 0.7293, 0.5885], ["C", "2i", 0.4575, 0.0183, 0.7215], ["H", "2i", 0.1021, 0.1942, 0.144], ["H", "2i", 0.1181, 0.8862, 0.0676], ["H", "2i", 0.2576, 0.3321, 0.0546], ["H", "2i", 0.2908, 0.0216, 0.9798], ["N", "2i", 0.2404, 0.5467, 0.9074], ["I", "2i", 0.3825, 0.2569, 0.7934], ["F", "2i", 0.0104, 0.193, 0.3015], ["F", "2i", 0.1338, 0.0074, 0.5911], ["F", "2i", 0.1358, 0.5429, 0.3923], ["F", "2i", 0.1941, 0.3495, 0.497], ["F", "2i", 0.3214, 0.9158, 0.3247], ["F", "2i", 0.3945, 0.6438, 0.6435], ["F", "2i", 0.4104, 0.8152, 0.5229], ["F", "2i", 0.4908, 0.0935, 0.2131]], "relaxed_in": "r²SCAN+rVV10", "starting_structure": "a measured one from the Crystallography Open Database"}, "ground_state": {"method": "r²SCAN+rVV10", "program": "dft", "energy_above_hull_meV_per_atom": 295, "band_gap_eV": 4.57, "band_gap_with_spin_orbit_eV": 4.32, "magnetic_order": "none"}, "run_times": {"this_property": ["HSE06 single point with band energies (42 atoms, 16 k-points, bands at 5 k-points): 24 s on 32 vCPUs (Intel Xeon).", "HSE06 single point with band energies (42 atoms, 12 k-points, bands at 2 k-points): 28 s on 16 vCPUs (Intel Xeon).", "HSE06+SOC single point with band energies (42 atoms, 12 k-points, bands at 2 k-points): 4.4 min on 32 vCPUs (Intel Xeon).", "Together these used 2.7 vCPU-hours."]}}